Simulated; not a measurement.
{"formula": "As2S3", "space_group": "P2_1/c", "property": "relaxed structure and ground state", "method": {"name": "PBE", "program": "dft", "in_general": "The crystal is relaxed with density functional theory in a plane-wave PAW code, using PBE, a GGA functional, with spin. DFT starts from a learned potential's guess (PET-MAD or PET-OMat) where that lies near the starting structure, and from the starting structure too where the guess goes far. A few collinear magnetic orders are tried wherever a moment survives, and the relaxation keeps the starting symmetry unless such an order lowers it. All this is at 0 K, for perfectly ordered crystals, without zero-point energy, spin–orbit coupling, a Hubbard U or long-range dispersion forces."}, "caution": "Some of these results are doubtful; see the notes after them.", "values": {"volume_Å3_per_atom": 29.32, "density_g_per_cm3": 2.79, "formation_energy_eV_per_atom": -0.142, "band_gap_eV": 2.03, "least_direct_gap_eV": 2.21, "magnetic_order": "none"}, "structure": {"cell": {"a": 4.652, "b": 11.129, "c": 12.223, "beta": 112.09}, "sites": [["As", "4e", 0.0127, 0.3132, 0.229], ["As", "4e", 0.3076, 0.1799, 0.0232], ["S", "4e", 0.1151, 0.7334, 0.1216], ["S", "4e", 0.1024, 0.1303, 0.1616], ["S", "4e", 0.4675, 0.6394, 0.9077]], "relaxed_in": "PBE", "starting_structure": "a measured one from the Crystallography Open Database", "before_relaxation": {"space_group": "P2_1/c", "cell": {"a": 4.256, "b": 9.577, "c": 12.191, "beta": 109.75}, "sites": [["As", "4e", 0.098, 0.3083, 0.2353], ["As", "4e", 0.374, 0.1788, 0.0132], ["S", "4e", 0.0634, 0.7065, 0.1223], ["S", "4e", 0.1627, 0.1028, 0.1526], ["S", "4e", 0.3934, 0.6213, 0.9015]]}}, "measured": ["Measured at an unlisted temperature: a = 4.256 Å, b = 9.577 Å, c = 12.191 Å and β = 109.75° (Mullen and Nowacki, Zeitschrift für Kristallographie 136, 48, 1972; COD 9008211). The relaxed volume is 25.4% larger. In the measured cell, the relaxed fractional coordinates put every atom within 0.41 Å of its measured place."], "notes_on_the_results": {"notes": ["Relaxed As₂S₃: space group P2_1/c, 20 atoms in the primitive cell, 29.32 Å³ per atom, 2.79 g/cm³", "Neighbours: As1 has 3 S (2 at 2.29 and 1 at 2.30 Å) [AsS₃ trigonal pyramid]. As2 has 3 S (1 at 2.28 and 2 at 2.30 Å) [AsS₃ trigonal pyramid]. S1 has 2 As at 2.30 Å (93° apart). S2 has 2 As at 2.29 and 2.30 Å (103° apart). S3 has 2 As at 2.28 and 2.29 Å (105° apart).", "The strongest bonds, judged by their lengths, form layers, and the shortest contact between those is S–S at 3.78 Å.", "DFT ends in this structure both from the starting structure and from a learned potential's guess.", "Formation energy: −0.142 eV per atom, from grey As (space group R-3m) and orthorhombic S₈ (space group Fddd).", "Magnetism: no moments survive from a start with parallel spins.", "Band gap (PBE): 2.03 eV, indirect, from the zone-boundary point k = (0.5, 0, 0) to Γ. The least direct gap is 2.21 eV, at a point near k = (0, 0, 0.22). Here k is in the reciprocal axes of the conventional cell."], "on_the_method": {"caveats": ["Its layers, chains or molecules are all but unbound in this functional, so its volume probably depends on where the relaxation stopped."]}}, "run_times": {"this_calculation": ["PBE single point, 2 runs (20 atoms, 20 k-points, spin-polarised): 24 to 30 s each on 4 vCPUs (AMD EPYC).", "PBE relaxation, 3 runs (20 atoms): from 10 s (20 k-points, 2 steps) to 59 s (20 k-points, 18 steps) on 16 vCPUs (AMD EPYC), summing to 80 s.", "PBE relaxation, 2 runs (20 atoms, 12 k-points): 42 s (6 steps) and 74 s (11 steps) on 4 vCPUs (AMD EPYC).", "PBE single point with band energies, 2 runs (20 atoms, 20 k-points): 7 s (bands at 30 k-points) and 34 s (bands at 69 k-points) on 16 vCPUs.", "PBE single point with band energies (20 atoms, 20 k-points, bands at 10 k-points): 11 s on 4 vCPUs (AMD EPYC).", "Together these used 44 vCPU-minutes."]}}